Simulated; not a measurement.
{"formula": "Ba3AlS4Cl", "space_group": "Pnma", "property": "infrared spectrum", "method": {"name": "r²SCAN+rVV10, from the harmonic vibrations at Γ and the Born charges, with the response to a field in r²SCAN", "program": "dft", "known_error": "In our tests of r²SCAN on 200 measured infrared and Raman lines of 41 crystals, half of the frequencies were within 1.6% and nine in ten within 7%, soft ones worst, but no intensity was compared with a measurement."}, "notes": ["By symmetry, the optical modes are 16Ag + 11B1g + 16B2g + 11B3g, seen in Raman spectra alone; 15B1u + 10B2u + 15B3u, seen in infrared spectra alone; and 11Au, seen in neither.", "Only a few kinds of bond are examined in naming a mode's motion, so it may also stretch others.", "The lines are at their harmonic, transverse frequencies. Stability away from Γ wasn't calculated. Intensities are areas, averaged over directions and for a mole of the formula as it's written. A relative one has the largest as 100, and is null where symmetry forbids the line. Brackets give the direction of the field that is absorbed. Only the main shares of the kinetic energy are given.", "The remaining notes are on the crystal's structure and ground state.", "The gap in r²SCAN+rVV10 is typically 20 to 30% too narrow, by our tests."], "caution": "Some of these results are doubtful; see the notes after them.", "structure": {"cell": {"a": 12.223, "b": 9.564, "c": 8.426}, "sites": [["Ba", "4c", 0.0207, 0.25, 0.0888], ["Ba", "8d", 0.1677, 0.0209, 0.5865], ["Al", "4c", 0.3945, 0.25, 0.8112], ["S", "4c", 0.2151, 0.25, 0.8644], ["S", "4c", 0.4925, 0.25, 0.0349], ["S", "8d", 0.0723, 0.5503, 0.1884], ["Cl", "4c", 0.2687, 0.25, 0.3318]], "relaxed_in": "r²SCAN+rVV10", "starting_structure": "a measured one from the Crystallography Open Database"}, "values": {"infrared_active_lines": 40, "strongest_line_cm-1": 494, "its_intensity_km_per_mol": 571, "total_intensity_km_per_mol": 3086, "highest_polar_longitudinal_frequency_cm-1": 524, "lines": [{"frequency_cm-1": 48, "symmetry": "Au", "relative_intensity": null, "raman_active": false, "kinetic_energy": "Ba 77%, S 18%"}, {"frequency_cm-1": 49, "symmetry": "Ag", "relative_intensity": null, "raman_active": true, "kinetic_energy": "Ba 91%"}, {"frequency_cm-1": 52, "symmetry": "B3g", "relative_intensity": null, "raman_active": true, "kinetic_energy": "Ba 79%, S 20%"}, {"frequency_cm-1": 53, "symmetry": "B1g", "relative_intensity": null, "raman_active": true, "kinetic_energy": "Ba 98%"}, {"frequency_cm-1": 54, "symmetry": "Au", "relative_intensity": null, "raman_active": false, "kinetic_energy": "Ba 92%"}, {"frequency_cm-1": 59, "symmetry": "B3u (∥ a)", "relative_intensity": 0, "raman_active": false, "kinetic_energy": "Ba 66%, S 26%"}, {"frequency_cm-1": 60, "symmetry": "B3g", "relative_intensity": null, "raman_active": true, "kinetic_energy": "Ba 71%, S 21%"}, {"frequency_cm-1": 62, "symmetry": "B1u (∥ c)", "relative_intensity": 0, "raman_active": false, "kinetic_energy": "Ba 92%"}, {"frequency_cm-1": 63, "symmetry": "B2g", "relative_intensity": null, "raman_active": true, "kinetic_energy": "Ba 90%"}, {"frequency_cm-1": 64, "symmetry": "B2u (∥ b)", "relative_intensity": 0, "raman_active": false, "kinetic_energy": "Ba 95%"}, {"frequency_cm-1": 65, "symmetry": "Au", "relative_intensity": null, "raman_active": false, "kinetic_energy": "Ba 88%"}, {"frequency_cm-1": 68, "symmetry": "Ag", "relative_intensity": null, "raman_active": true, "kinetic_energy": "Ba 78%"}, {"frequency_cm-1": 69, "symmetry": "B1g", "relative_intensity": null, "raman_active": true, "kinetic_energy": "Ba 96%"}, {"frequency_cm-1": 70, "symmetry": "B3g", "relative_intensity": null, "raman_active": true, "kinetic_energy": "Ba 82%"}, {"frequency_cm-1": 71, "symmetry": "B2u (∥ b)", "relative_intensity": 0, "raman_active": false, "kinetic_energy": "Ba 92%"}, {"frequency_cm-1": 73, "symmetry": "B2g", "relative_intensity": null, "raman_active": true, "kinetic_energy": "Ba 86%"}, {"frequency_cm-1": 76, "symmetry": "B1u (∥ c)", "relative_intensity": 6, "raman_active": false, "kinetic_energy": "Ba 82%"}, {"frequency_cm-1": 76, "symmetry": "B1g", "relative_intensity": null, "raman_active": true, "kinetic_energy": "Ba 80%"}, {"frequency_cm-1": 77, "symmetry": "B2g", "relative_intensity": null, "raman_active": true, "kinetic_energy": "Ba 67%, Cl 18%"}, {"frequency_cm-1": 78, "symmetry": "B3u (∥ a)", "relative_intensity": 0, "raman_active": false, "kinetic_energy": "Ba 89%"}, {"frequency_cm-1": 78, "symmetry": "Ag", "relative_intensity": null, "raman_active": true, "kinetic_energy": "Ba 77%, S 16%"}, {"frequency_cm-1": 79, "symmetry": "Au", "relative_intensity": null, "raman_active": false, "kinetic_energy": "Ba 91%"}, {"frequency_cm-1": 79, "symmetry": "B2u (∥ b)", "relative_intensity": 2, "raman_active": false, "kinetic_energy": "Ba 83%"}, {"frequency_cm-1": 81, "symmetry": "Ag", "relative_intensity": null, "raman_active": true, "kinetic_energy": "Ba 86%"}, {"frequency_cm-1": 87, "symmetry": "Ag", "relative_intensity": null, "raman_active": true, "kinetic_energy": "Ba 86%"}, {"frequency_cm-1": 88, "symmetry": "B3u (∥ a)", "relative_intensity": 12, "raman_active": false, "kinetic_energy": "Ba 65%, S 18%"}, {"frequency_cm-1": 88, "symmetry": "B1u (∥ c)", "relative_intensity": 3, "raman_active": false, "kinetic_energy": "Ba 90%"}, {"frequency_cm-1": 90, "symmetry": "B1g", "relative_intensity": null, "raman_active": true, "kinetic_energy": "Ba 59%, Cl 30%"}, {"frequency_cm-1": 91, "symmetry": "B2g", "relative_intensity": null, "raman_active": true, "kinetic_energy": "Ba 87%"}, {"frequency_cm-1": 95, "symmetry": "B1u (∥ c)", "relative_intensity": 8, "raman_active": false, "kinetic_energy": "Ba 79%"}, {"frequency_cm-1": 95, "symmetry": "Au", "relative_intensity": null, "raman_active": false, "kinetic_energy": "S 67%, Ba 17%", "motion": "turns AlS₄ groups"}, {"frequency_cm-1": 95, "symmetry": "B3g", "relative_intensity": null, "raman_active": true, "kinetic_energy": "Cl 51%, Ba 34%"}, {"frequency_cm-1": 99, "symmetry": "B3g", "relative_intensity": null, "raman_active": true, "kinetic_energy": "Ba 69%, Cl 22%"}, {"frequency_cm-1": 100, "symmetry": "B2u (∥ b)", "relative_intensity": 9, "raman_active": false, "kinetic_energy": "Cl 76%, Ba 17%"}, {"frequency_cm-1": 101, "symmetry": "B2g", "relative_intensity": null, "raman_active": true, "kinetic_energy": "Ba 71%, S 19%"}, {"frequency_cm-1": 101, "symmetry": "B1g", "relative_intensity": null, "raman_active": true, "kinetic_energy": "S 56%, Ba 32%"}, {"frequency_cm-1": 109, "symmetry": "B3u (∥ a)", "relative_intensity": 8, "raman_active": false, "kinetic_energy": "Ba 78%, S 17%"}, {"frequency_cm-1": 109, "symmetry": "Au", "relative_intensity": null, "raman_active": false, "kinetic_energy": "Cl 73%, S 23%"}, {"frequency_cm-1": 110, "symmetry": "B3g", "relative_intensity": null, "raman_active": true, "kinetic_energy": "S 75%, Ba 25%", "motion": "turns AlS₄ groups"}, {"frequency_cm-1": 115, "symmetry": "Ag", "relative_intensity": null, "raman_active": true, "kinetic_energy": "Cl 81%"}, {"frequency_cm-1": 117, "symmetry": "B3u (∥ a)", "relative_intensity": 0, "raman_active": false, "kinetic_energy": "Cl 61%, Ba 27%"}, {"frequency_cm-1": 117, "symmetry": "B1u (∥ c)", "relative_intensity": 46, "raman_active": false, "kinetic_energy": "Ba 36%, Cl 30%, S 30%"}, {"frequency_cm-1": 118, "symmetry": "B1g", "relative_intensity": null, "raman_active": true, "kinetic_energy": "S 42%, Cl 39%, Ba 19%"}, {"frequency_cm-1": 119, "symmetry": "B2u (∥ b)", "relative_intensity": 21, "raman_active": false, "kinetic_energy": "S 85%", "motion": "turns AlS₄ groups"}, {"frequency_cm-1": 121, "symmetry": "Ag", "relative_intensity": null, "raman_active": true, "kinetic_energy": "S 52%, Ba 40%"}, {"frequency_cm-1": 121, "symmetry": "B2g", "relative_intensity": null, "raman_active": true, "kinetic_energy": "Cl 56%, Ba 31%"}, {"frequency_cm-1": 125, "symmetry": "B3u (∥ a)", "relative_intensity": 43, "raman_active": false, "kinetic_energy": "Ba 55%, S 37%"}, {"frequency_cm-1": 127, "symmetry": "B3g", "relative_intensity": null, "raman_active": true, "kinetic_energy": "S 59%, Ba 28%"}, {"frequency_cm-1": 129, "symmetry": "B1u (∥ c)", "relative_intensity": 0, "raman_active": false, "kinetic_energy": "S 47%, Cl 40%"}, {"frequency_cm-1": 131, "symmetry": "B1g", "relative_intensity": null, "raman_active": true, "kinetic_energy": "S 89%", "motion": "turns AlS₄ groups"}, {"frequency_cm-1": 132, "symmetry": "Ag", "relative_intensity": null, "raman_active": true, "kinetic_energy": "S 70%, Cl 25%", "motion": "turns AlS₄ groups"}, {"frequency_cm-1": 134, "symmetry": "B3u (∥ a)", "relative_intensity": 0, "raman_active": false, "kinetic_energy": "S 63%, Cl 26%", "motion": "turns AlS₄ groups"}, {"frequency_cm-1": 136, "symmetry": "B1u (∥ c)", "relative_intensity": 1, "raman_active": false, "kinetic_energy": "S 80%", "motion": "turns AlS₄ groups"}, {"frequency_cm-1": 139, "symmetry": "B2g", "relative_intensity": null, "raman_active": true, "kinetic_energy": "S 81%", "motion": "turns AlS₄ groups"}, {"frequency_cm-1": 140, "symmetry": "B2u (∥ b)", "relative_intensity": 8, "raman_active": false, "kinetic_energy": "S 86%", "motion": "turns AlS₄ groups"}, {"frequency_cm-1": 140, "symmetry": "B3u (∥ a)", "relative_intensity": 15, "raman_active": false, "kinetic_energy": "S 66%, Ba 26%", "motion": "shifts AlS₄ groups"}, {"frequency_cm-1": 142, "symmetry": "Au", "relative_intensity": null, "raman_active": false, "kinetic_energy": "S 90%", "motion": "turns AlS₄ groups"}, {"frequency_cm-1": 146, "symmetry": "B1u (∥ c)", "relative_intensity": 10, "raman_active": false, "kinetic_energy": "S 49%, Cl 33%, Ba 15%"}, {"frequency_cm-1": 148, "symmetry": "B2g", "relative_intensity": null, "raman_active": true, "kinetic_energy": "S 36%, Cl 31%, Ba 22%"}, {"frequency_cm-1": 152, "symmetry": "Ag", "relative_intensity": null, "raman_active": true, "kinetic_energy": "S 64%, Cl 21%"}, {"frequency_cm-1": 156, "symmetry": "B2u (∥ b)", "relative_intensity": 50, "raman_active": false, "kinetic_energy": "S 74%, Ba 19%"}, {"frequency_cm-1": 160, "symmetry": "Ag", "relative_intensity": null, "raman_active": true, "kinetic_energy": "S 47%, Cl 35%"}, {"frequency_cm-1": 161, "symmetry": "Au", "relative_intensity": null, "raman_active": false, "kinetic_energy": "S 72%, Ba 18%", "motion": "shifts AlS₄ groups"}, {"frequency_cm-1": 163, "symmetry": "B3u (∥ a)", "relative_intensity": 6, "raman_active": false, "kinetic_energy": "Cl 68%, S 23%"}, {"frequency_cm-1": 164, "symmetry": "B3g", "relative_intensity": null, "raman_active": true, "kinetic_energy": "S 86%"}, {"frequency_cm-1": 165, "symmetry": "B1g", "relative_intensity": null, "raman_active": true, "kinetic_energy": "S 80%"}, {"frequency_cm-1": 165, "symmetry": "B2g", "relative_intensity": null, "raman_active": true, "kinetic_energy": "S 72%", "motion": "shifts AlS₄ groups"}, {"frequency_cm-1": 168, "symmetry": "B1u (∥ c)", "relative_intensity": 9, "raman_active": false, "kinetic_energy": "Cl 56%, S 24%"}, {"frequency_cm-1": 172, "symmetry": "B2g", "relative_intensity": null, "raman_active": true, "kinetic_energy": "Cl 66%, S 19%"}, {"frequency_cm-1": 179, "symmetry": "B2u (∥ b)", "relative_intensity": 10, "raman_active": false, "kinetic_energy": "S 95%", "motion": "bends AlS₄ groups"}, {"frequency_cm-1": 184, "symmetry": "B2g", "relative_intensity": null, "raman_active": true, "kinetic_energy": "S 86%", "motion": "bends AlS₄ groups"}, {"frequency_cm-1": 190, "symmetry": "B1u (∥ c)", "relative_intensity": 8, "raman_active": false, "kinetic_energy": "S 87%", "motion": "bends AlS₄ groups"}, {"frequency_cm-1": 191, "symmetry": "B1g", "relative_intensity": null, "raman_active": true, "kinetic_energy": "S 89%", "motion": "bends AlS₄ groups"}, {"frequency_cm-1": 193, "symmetry": "Au", "relative_intensity": null, "raman_active": false, "kinetic_energy": "S 93%", "motion": "bends AlS₄ groups"}, {"frequency_cm-1": 195, "symmetry": "Ag", "relative_intensity": null, "raman_active": true, "kinetic_energy": "S 76%, Cl 20%", "motion": "bends AlS₄ groups"}, {"frequency_cm-1": 203, "symmetry": "B3g", "relative_intensity": null, "raman_active": true, "kinetic_energy": "S 92%", "motion": "bends AlS₄ groups"}, {"frequency_cm-1": 209, "symmetry": "B3u (∥ a)", "relative_intensity": 1, "raman_active": false, "kinetic_energy": "S 79%", "motion": "bends AlS₄ groups"}, {"frequency_cm-1": 226, "symmetry": "Ag", "relative_intensity": null, "raman_active": true, "kinetic_energy": "S 75%, Al 22%", "motion": "bends AlS₄ groups"}, {"frequency_cm-1": 231, "symmetry": "B2g", "relative_intensity": null, "raman_active": true, "kinetic_energy": "S 74%, Al 22%", "motion": "bends AlS₄ groups"}, {"frequency_cm-1": 232, "symmetry": "B2u (∥ b)", "relative_intensity": 2, "raman_active": false, "kinetic_energy": "S 73%, Al 23%", "motion": "bends AlS₄ groups"}, {"frequency_cm-1": 234, "symmetry": "B3u (∥ a)", "relative_intensity": 8, "raman_active": false, "kinetic_energy": "S 71%, Al 26%", "motion": "bends AlS₄ groups"}, {"frequency_cm-1": 235, "symmetry": "B1u (∥ c)", "relative_intensity": 4, "raman_active": false, "kinetic_energy": "S 72%, Al 25%", "motion": "bends AlS₄ groups"}, {"frequency_cm-1": 235, "symmetry": "Ag", "relative_intensity": null, "raman_active": true, "kinetic_energy": "S 71%, Al 26%", "motion": "bends AlS₄ groups"}, {"frequency_cm-1": 236, "symmetry": "Au", "relative_intensity": null, "raman_active": false, "kinetic_energy": "S 76%, Al 21%", "motion": "bends AlS₄ groups"}, {"frequency_cm-1": 240, "symmetry": "B2g", "relative_intensity": null, "raman_active": true, "kinetic_energy": "S 82%, Al 15%", "motion": "bends AlS₄ groups"}, {"frequency_cm-1": 241, "symmetry": "B3g", "relative_intensity": null, "raman_active": true, "kinetic_energy": "S 77%, Al 18%", "motion": "bends AlS₄ groups"}, {"frequency_cm-1": 243, "symmetry": "B3u (∥ a)", "relative_intensity": 2, "raman_active": false, "kinetic_energy": "S 74%, Al 22%", "motion": "bends AlS₄ groups"}, {"frequency_cm-1": 248, "symmetry": "B1u (∥ c)", "relative_intensity": 0, "raman_active": false, "kinetic_energy": "S 85%", "motion": "bends AlS₄ groups"}, {"frequency_cm-1": 250, "symmetry": "B1g", "relative_intensity": null, "raman_active": true, "kinetic_energy": "S 81%", "motion": "bends AlS₄ groups"}, {"frequency_cm-1": 381, "symmetry": "B3u (∥ a)", "relative_intensity": 0, "raman_active": false, "kinetic_energy": "S 99%", "motion": "stretches Al–S symmetrically"}, {"frequency_cm-1": 385, "symmetry": "B1u (∥ c)", "relative_intensity": 0, "raman_active": false, "kinetic_energy": "S 99%", "motion": "stretches Al–S symmetrically"}, {"frequency_cm-1": 386, "symmetry": "Ag", "relative_intensity": null, "raman_active": true, "kinetic_energy": "S 98%", "motion": "stretches Al–S symmetrically"}, {"frequency_cm-1": 386, "symmetry": "B2g", "relative_intensity": null, "raman_active": true, "kinetic_energy": "S 99%", "motion": "stretches Al–S symmetrically"}, {"frequency_cm-1": 448, "symmetry": "Ag", "relative_intensity": null, "raman_active": true, "kinetic_energy": "Al 56%, S 44%", "motion": "stretches Al–S antisymmetrically"}, {"frequency_cm-1": 450, "symmetry": "B3u (∥ a)", "relative_intensity": 80, "raman_active": false, "kinetic_energy": "Al 57%, S 43%", "motion": "stretches Al–S antisymmetrically"}, {"frequency_cm-1": 455, "symmetry": "B1u (∥ c)", "relative_intensity": 13, "raman_active": false, "kinetic_energy": "Al 60%, S 40%", "motion": "stretches Al–S antisymmetrically"}, {"frequency_cm-1": 457, "symmetry": "Ag", "relative_intensity": null, "raman_active": true, "kinetic_energy": "Al 60%, S 40%", "motion": "stretches Al–S antisymmetrically"}, {"frequency_cm-1": 457, "symmetry": "B2g", "relative_intensity": null, "raman_active": true, "kinetic_energy": "Al 60%, S 40%", "motion": "stretches Al–S antisymmetrically"}, {"frequency_cm-1": 468, "symmetry": "B1u (∥ c)", "relative_intensity": 52, "raman_active": false, "kinetic_energy": "Al 58%, S 41%", "motion": "stretches Al–S antisymmetrically"}, {"frequency_cm-1": 468, "symmetry": "B3u (∥ a)", "relative_intensity": 0, "raman_active": false, "kinetic_energy": "Al 58%, S 42%", "motion": "stretches Al–S antisymmetrically"}, {"frequency_cm-1": 477, "symmetry": "B2g", "relative_intensity": null, "raman_active": true, "kinetic_energy": "Al 56%, S 43%", "motion": "stretches Al–S antisymmetrically"}, {"frequency_cm-1": 494, "symmetry": "B2u (∥ b)", "relative_intensity": 100, "raman_active": false, "kinetic_energy": "Al 64%, S 36%", "motion": "stretches Al–S antisymmetrically"}, {"frequency_cm-1": 495, "symmetry": "Au", "relative_intensity": null, "raman_active": false, "kinetic_energy": "Al 64%, S 36%", "motion": "stretches Al–S antisymmetrically"}, {"frequency_cm-1": 504, "symmetry": "B3g", "relative_intensity": null, "raman_active": true, "kinetic_energy": "Al 63%, S 37%", "motion": "stretches Al–S antisymmetrically"}, {"frequency_cm-1": 504, "symmetry": "B1g", "relative_intensity": null, "raman_active": true, "kinetic_energy": "Al 63%, S 37%", "motion": "stretches Al–S antisymmetrically"}]}, "ground_state": {"method": "r²SCAN+rVV10", "program": "dft", "energy_above_hull_meV_per_atom": 0, "magnetic_order": "none"}, "notes_on_the_results": {"notes": ["The second strongest line, at 450 cm⁻¹, is 80% as strong as the strongest, so a small error could make them change places.", "The Born charges, as means over directions and each element's atoms, are 2.67 for Ba, 2.35 for Al, −2.22 for S and −1.48 for Cl. A line's dipole needn't follow from the mean Born charges, since their principal values run from −2.81 to −1.88 for S."]}, "run_times": {"this_property": ["r²SCAN+rVV10 finite-difference Γ-point phonons with their ground state (36 atoms, 12 k-points): 3.6 min on 16 vCPUs (AMD EPYC).", "r²SCAN DFPT permittivity and Born charges with their ground state (36 atoms, 12 k-points, further k-points of its own for the field's response): 35 s on 16 vCPUs (AMD EPYC).", "Together these used 67 vCPU-minutes."]}}